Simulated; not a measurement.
{"formula": "Ti2MnCoPt2Al2", "space_group": "P-4m2", "property": "relaxed structure and formation energy", "method": {"name": "r²SCAN", "program": "dft", "known_error": "On magnetic metals in our tests, it missed measured formation enthalpies by 0.08 eV per atom and volumes by 2% on average. Its competing phases and elements may have used any of our builds. Put on one zero, their energies agreed within 0.13 meV per atom in nine of ten, but about one magnetic run in fifty ended in another state."}, "notes": ["A learned potential took the relaxation's first steps, and DFT finished it. No distortion of lower symmetry was looked for, except any that an order of spins or orbitals brings, so the crystal may be unstable against one.", "The values with spin–orbit coupling rest on a further run, with no atom moved and the spins started along c. All the others leave it out.", "The hull is built from a list of measured and predicted phases of these elements, in the same method. Most of those were relaxed by a learned potential and then loosely by DFT, which in a few left the potential's cell as it was.", "In our tests the cohesive energies of 22 transition metals missed by 0.4 eV per atom on average, and a compound carries its elements' errors in proportion.", "The states at the Fermi level are averaged over about 0.1 eV.", "A label such as Pt1 counts that element's sites, in the structure's order.", "Our list of phases has no other structure of this formula, so none was compared.", "r²SCAN puts the magnetic metals Cr, Fe and Co too low in energy beside many of their compounds, so one that has been made can seem unstable, most of all where that element is among its competing phases. In our tests, the formation energies of CoSb, Co₂P, Zr₂Co, HfCo₂, FeGe, FeSi and Cr₃Si lay about 0.1 to 0.2 eV per atom above measured ones, but those of Pt's alloys with Cr or Fe (CrPt₃, FePt, FePt₃ and Fe₃Pt) lay about as far below.", "r²SCAN can give a metal moments that are too large, or that the real one lacks, and can choose the wrong order."], "values": {"formation_energy_eV_per_atom": -0.79, "energy_above_hull_meV_per_atom": 28, "cohesive_energy_eV_per_atom": 5.27, "band_gap_eV": 0.0, "states_at_fermi_level_per_eV_per_atom": 0.15, "unenhanced_sommerfeld_coefficient_mJ_per_K2_per_mol_of_atoms": 0.34, "density_g_per_cm3": 9.84, "volume_Å3_per_atom": 13.79, "magnetic_order": "antiferromagnetic", "kind_of_order_is_decided_in_this_method": true, "net_moment_μB_per_formula_unit": 0.0, "formation_energy_with_spin_orbit_eV_per_atom": -0.788, "band_gap_with_spin_orbit_eV": 0.0, "states_at_fermi_level_with_spin_orbit_per_eV_per_atom": 0.14, "dimensions_of_bonding": 3, "is_polar": false, "nearest_neighbours_Å": {"Co–Al": 2.61, "Pt–Al": 2.61, "Ti–Mn": 2.61, "Ti–Pt": 2.61}, "neighbours": {"Ti": "2 Mn at 2.61 Å, 4 Pt (2 at 2.61 and 2 at 2.62 Å), 2 Co at 2.62 Å and 6 Al (4 at 3.01, 1 at 3.04 and 1 at 3.05 Å)", "Mn": "4 Ti at 2.61 Å, 4 Al at 2.62 Å and 6 Pt (4 at 3.01 and 2 at 3.04 Å)", "Co": "4 Al at 2.61 Å, 4 Ti at 2.62 Å and 6 Pt (4 at 3.01 and 2 at 3.04 Å)", "Pt1": "4 Ti at 2.61 Å, 4 Al at 2.62 Å, 4 Mn at 3.01 Å and 2 Co at 3.04 Å", "Pt2": "4 Al at 2.61 Å, 4 Ti at 2.62 Å, 4 Co at 3.01 Å and 2 Mn at 3.04 Å", "Al": "2 Co at 2.61 Å, 4 Pt (2 at 2.61 and 2 at 2.62 Å), 2 Mn at 2.62 Å and 6 Ti (4 at 3.01, 1 at 3.04 and 1 at 3.05 Å)"}, "lowest_mixture_of_other_formulas": [{"formula": "TiPtAl", "space_group": "P-62c", "share_of_atoms": 0.562, "formation_energy_eV_per_atom": -0.994, "structure_is_by_analogy": true}, {"formula": "Co2TiAl", "space_group": "Fm-3m", "share_of_atoms": 0.25, "formation_energy_eV_per_atom": -0.604, "structure_is_from": "the Materials Project"}, {"formula": "Mn3Pt", "space_group": "I4/mmm", "share_of_atoms": 0.125, "formation_energy_eV_per_atom": -0.479, "structure_is_by_analogy": true}, {"formula": "MnPt", "space_group": "P4/mmm", "share_of_atoms": 0.062, "formation_energy_eV_per_atom": -0.76, "structure_is_by_analogy": true}], "energy_above_that_mixture_meV_per_atom": 28}, "structure": {"cell": {"a": 4.259, "c": 6.082}, "sites": [["Ti", "2g", 0, 0.5, 0.2478], ["Mn", "1a", 0, 0, 0], ["Co", "1c", 0.5, 0.5, 0.5], ["Pt", "1b", 0.5, 0.5, 0], ["Pt", "1d", 0, 0, 0.5], ["Al", "2g", 0, 0.5, 0.7487]], "relaxed_in": "r²SCAN", "before_relaxation": {"source": "a calculated one from the Open Quantum Materials Database", "space_group": "P-4m2", "cell": {"a": 4.263, "c": 6.076}, "sites": [["Ti", "2g", 0, 0.5, 0.2502], ["Mn", "1a", 0, 0, 0], ["Co", "1c", 0.5, 0.5, 0.5], ["Pt", "1b", 0.5, 0.5, 0], ["Pt", "1d", 0, 0, 0.5], ["Al", "2g", 0, 0.5, 0.7471]]}}, "notes_on_the_results": {"notes": ["The formation energy is relative to ω-Ti (lower in r²SCAN than its usual form), antiferromagnetic δ-Mn (lower in r²SCAN than its usual form), ferromagnetic fcc Co (lower in r²SCAN than its usual form), fcc Pt and fcc Al.", "It has no gap, as the valence and conduction bands overlap, by at least 0.41 eV.", "With spin–orbit coupling it has no gap, as the valence and conduction bands overlap by at least 0.35 eV. Without it there is none, as they overlap by at least 0.41 eV. The two overlaps come from different k-points, so a change in them needn't all be the coupling's."]}, "run_times": {"relaxation_and_ground_state": ["The learned potential PET-OMat, first guess at the structure, which DFT may not use (8 atoms): 9 s on 4 vCPUs (AMD EPYC).", "r²SCAN single point, 14 runs: from 9 s (8 atoms, 96 k-points, spin-polarised) to 40 s (16 atoms, 200 k-points, spin-polarised, light settings) on 4 vCPUs (AMD EPYC), summing to 5.6 min.", "r²SCAN single point, 6 runs (16 atoms, spin-polarised): from 17 s (200 k-points, light settings) to 28 s (196 k-points, light settings) on 16 vCPUs (AMD EPYC), summing to 2.2 min.", "r²SCAN relaxation, 2 runs (spin-polarised, 4 steps): 12 s (8 atoms, 360 k-points) and 23 s (16 atoms, 200 k-points) on 16 vCPUs (AMD EPYC).", "r²SCAN single point with band energies, 3 runs (16 atoms, 400 k-points, spin-polarised): from 24 s (bands at 7 k-points) to 94 s (bands at 301 k-points) on 16 vCPUs (AMD EPYC), summing to 2.7 min.", "r²SCAN single point with density of states (16 atoms, 75 k-points, 600-point k-mesh for the density of states, spin-polarised): 21 s on 16 vCPUs (AMD EPYC).", "r²SCAN+SOC single point with density of states (16 atoms, 75 k-points, 600-point k-mesh for the density of states): 43 s on 16 vCPUs (AMD EPYC).", "r²SCAN+SOC single point with band energies (16 atoms, 75 k-points, bands at 9 k-points): 29 s on 16 vCPUs (AMD EPYC).", "Together these used 2.3 vCPU-hours."]}}